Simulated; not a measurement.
{"formula": "C14H18O3", "space_group": "P2_1", "property": "refractive index and optical absorption", "method": {"name": "r²SCAN+rVV10 by independent particles, moved to HSE06's gap, without excitons, local fields, phonons or spin–orbit coupling", "program": "dft", "known_error": "In our tests on three crystals of molecules or rare-gas atoms the refractive index was 6 to 9% too high, partly because their relaxed cells are denser than the measured ones."}, "notes": ["Local fields, which are strong in a molecule or a molecular ion, would lower the index most along its bonds, and can halve the birefringence, though they hardly changed a carbonate's.", "The onsets rest on HSE06's gap, which is too narrow in such crystals, and leave out excitons, which lower a real edge and so take back much of that error, or reverse it. In our two tests, that gap lay 0.3 and 0.4 eV above the measured edge of absorption.", "Coordinates of k are in the reciprocal axes of the conventional cell.", "The remaining notes are on the crystal's structure and ground state.", "In a crystal of molecules, the gap in r²SCAN+rVV10 was typically 35 to 45% narrower than by G₀W₀ in our tests."], "values": {"refractive_index_at_long_wavelengths": 1.69, "electronic_permittivity": 2.85, "refractive_index_at_589_nm": 1.72, "refractive_index_at_589_nm_by_polarisation": {"along b": 1.59, "nearly perpendicular to the ab plane": 1.75, "at 4° from a": 1.81}, "birefringence_at_long_wavelengths": 0.19, "birefringence_at_589_nm": 0.215, "abbe_number": 32, "onset_of_direct_absorption_at_1_per_μm_eV": 4.53, "onset_above_band_gap_eV": 0.15, "onset_of_direct_absorption_at_10_per_μm_eV": 5.27, "direct_absorption_at_589_nm_per_μm": 0, "efficiency_of_an_ideal_solar_cell_0.5_μm_thick_by_direct_absorption_percent": 0.0}, "structure": {"cell": {"a": 8.854, "b": 6.699, "c": 10.014, "beta": 103.36}, "sites": [["C", "2a", 0.0211, 0, 0.2804], ["C", "2a", 0.0216, 0.0053, 0.4206], ["C", "2a", 0.1172, 0.5114, 0.5348], ["C", "2a", 0.1219, 0.4982, 0.8131], ["C", "2a", 0.1687, 0.0051, 0.6521], ["C", "2a", 0.1685, 0.9897, 0.231], ["C", "2a", 0.1716, 0.1413, 0.1148], ["C", "2a", 0.1999, 0.7809, 0.183], ["C", "2a", 0.258, 0.509, 0.6324], ["C", "2a", 0.2606, 0.5027, 0.7719], ["C", "2a", 0.3208, 0.1261, 0.0649], ["C", "2a", 0.3438, 0.7618, 0.1278], ["C", "2a", 0.3404, 0.9159, 0.0135], ["C", "2a", 0.4049, 0.5424, 0.4619], ["H", "2a", 0.0736, 0.113, 0.028], ["H", "2a", 0.1149, 0.1394, 0.6818], ["H", "2a", 0.1143, 0.5193, 0.4264], ["H", "2a", 0.1115, 0.8728, 0.6811], ["H", "2a", 0.1248, 0.4922, 0.9219], ["H", "2a", 0.1558, 0.2911, 0.1526], ["H", "2a", 0.268, 0.0245, 0.3157], ["H", "2a", 0.2429, 0.8819, 0.9272], ["H", "2a", 0.2915, 0.0018, 0.703], ["H", "2a", 0.3173, 0.2326, -0.0185], ["H", "2a", 0.3516, 0.6087, 0.0923], ["H", "2a", 0.3459, 0.4222, 0.3958], ["H", "2a", 0.3509, 0.6852, 0.4257], ["H", "2a", 0.3709, 0.5034, 0.846], ["H", "2a", 0.4199, 0.1655, 0.1486], ["H", "2a", 0.4447, 0.7918, 0.2123], ["H", "2a", 0.4456, 0.9022, 0.9747], ["H", "2a", 0.4725, 1.0453, 0.5399], ["O", "2a", 0.1143, 0.6398, 0.1863], ["O", "2a", 0.1634, 0.0038, 0.5086], ["O", "2a", 0.4001, 0.5117, 0.6012]], "relaxed_in": "r²SCAN+rVV10", "starting_structure": "a measured one from the Crystallography Open Database"}, "ground_state": {"method": "r²SCAN+rVV10", "program": "dft", "energy_above_hull_meV_per_atom": 168, "magnetic_order": "none"}, "notes_on_the_results": {"notes": ["Every transition is moved up by 0.98 eV, which makes the least direct gap 4.37 eV, as in HSE06. That is also its band gap.", "The transition across r²SCAN+rVV10's least direct gap, at the zone-boundary point k = (0.5, 0, 0), is weak: its Kane energy 2|p|²/m is 0.04 eV, as a mean over polarisations. The first transition at that point whose mean Kane energy is 1 eV or more lies 0.95 eV higher.", "Some polarisation reaches 1 per μm at 4.41 eV, and at 4.53 eV all of them do, a spread of 0.12 eV. The first polarisation lies at 11° from a and the last at 34° from c, 80° apart. In between, the strongest absorption falls back to 0.99 per μm, at 4.49 eV.", "Up to 11 eV, the mean ε₂, smoothed by 0.1 eV, has 5 peaks, of which the lowest in energy and the most prominent are 0.16 at 4.6 eV, 4.6 at 5.4 eV, 2.8 at 6.4 eV and 1.7 at 7.4 eV."]}, "run_times": {"this_property": ["HSE06 single point with band energies (70 atoms, 12 k-points, bands at 6 k-points): 48 s on 16 vCPUs (Intel Xeon).", "r²SCAN+rVV10 single point with independent-particle optics (70 atoms, 36 k-points, 18-point k-mesh for the optics, 244 bands, k·p interpolation between the k-points): 78 s on 16 vCPUs (Intel Xeon).", "r²SCAN+rVV10 single point with independent-particle optics (70 atoms, 36 k-points, 1 k-point for the optics, 93 empty bands): 25 s on 16 vCPUs (AMD EPYC).", "Together these used 40 vCPU-minutes."]}}